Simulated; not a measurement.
{"formula": "Ca3Cd(CO3)4", "space_group": "R32", "property": "effective masses", "method": {"name": "r²SCAN without spin–orbit coupling or phonons, as the bare bands' conductivity masses, averaged over each edge's carriers at 300 K", "program": "The DFT code and BoltzTraP2 26.3.1", "known_error": "We have no test on bands as narrow as its holes', whose masses depend strongly on the functional, and whose real carriers often hop as small polarons, while in our tests the electrons' masses of 12 semiconductors were 8% off HSE06's."}, "notes": ["A carrier's mass is the harmonic mean over directions.", "The distance to the next band is the least at one k-point, among the states within 0.1 eV of the edge.", "The remaining notes are on the crystal's structure and ground state.", "The gap in r²SCAN is typically 20 to 30% too narrow, by our tests."], "values": {"electron_mass_mₑ": 0.87, "electron_masses_by_direction_mₑ": {"in the ab plane": 0.71, "along c": 1.6}, "electron_density_of_states_mass_mₑ": 0.89, "effective_density_of_conduction_states_at_300_K_per_cm3": 2.1e+19, "conduction_bottom_at": "Γ", "distance_to_the_next_conduction_band_eV": 1.96, "hole_mass_mₑ": 14, "hole_masses_by_direction_mₑ": {"in the ab plane": 11, "along c": 27}, "hole_density_of_states_mass_mₑ": 14, "effective_density_of_valence_states_at_300_K_per_cm3": 1.4e+21, "valence_top_at": "Γ", "distance_to_the_next_valence_band_eV": 0.0}, "structure": {"cell": {"a": 10.027, "c": 8.553}, "sites": [["Ca", "9d", 0.5214, 0, 0], ["Cd", "3a", 0, 0, 0], ["C", "3b", 0, 0, 0.5], ["C", "9e", 0.4783, 0, 0.5], ["O", "9e", 0.6051, 0, 0.5], ["O", "9e", 0.8723, 0, 0.5], ["O", "18f", 0.016, 0.2044, 0.8367]], "relaxed_in": "r²SCAN", "starting_structure": "a calculated one from the Alexandria database"}, "ground_state": {"method": "r²SCAN", "program": "dft", "energy_above_hull_meV_per_atom": 35, "magnetic_order": "none"}, "run_times": {"this_property": ["r²SCAN single point with band energies (20 atoms, 54 k-points, bands at 34 k-points): 34 s on 4 vCPUs (Intel Xeon).", "r²SCAN single point with band energies, 4 runs (20 atoms, 54 k-points): from 11 s (bands at 122 k-points) to 33 s (bands at 188 k-points) on 16 vCPUs, summing to 1.7 min.", "BoltzTraP2, band interpolation and Boltzmann transport (20 atoms, 5 bands, 316 irreducible k-points): 3 s on 4 vCPUs (AMD EPYC).", "Together these used 29 vCPU-minutes."]}}